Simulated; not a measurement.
{"formula": "C21H17NO", "space_group": "P2_1", "property": "Bader charges", "method": {"name": "r²SCAN+rVV10, with Bader's analysis of the density", "program": "our DFT code", "known_error": "In our tests on over 100 crystals, our DFT code's and VASP's mean charges of an element differed by 0.01 e in the median, and by about 0.3 e at most, in perchlorates, where our DFT code's match a calculation with all the electrons."}, "notes": ["Sites are numbered by element in the order of the structure's list, and are given only where an element's atoms differ by 0.05 e or more.", "A Bader charge is not an oxidation state: in a salt it's usually smaller, and in an alloy it also counts how the atoms share the space.", "Our own script averages the atoms' charges, and gives any maximum of the density on a bond between two like atoms of a non-metal or metalloid to those atoms.", "The remaining notes are on the crystal's structure and ground state.", "In a crystal of molecules, the gap in r²SCAN+rVV10 was typically 35 to 45% narrower than by G₀W₀ in our tests."], "values": {"mean_charges_e": {"C": 0.07, "H": 0.06, "O": -1.25, "N": -1.26}, "charges_of_unlike_sites_e": {"C1": -0.05, "C2": -0.05, "C3": -0.05, "C4": -0.05, "C5": -0.06, "C6": -0.05, "C7": -0.05, "C8": -0.05, "C9": -0.03, "C10": -0.02, "C11": -0.04, "C12": -0.03, "C13": -0.02, "C14": -0.02, "C15": -0.05, "C16": -0.05, "C17": -0.03, "C18": 0.37, "C19": -0.04, "C20": 1.49, "C21": 0.33}, "mean_basin_volumes_Å3": {"C": 10.5, "H": 6.2, "O": 19.3, "N": 10.7}}, "structure": {"cell": {"a": 8.22, "b": 5.59, "c": 15.56, "beta": 88.84}, "sites": [["C", "2a", 0.0055, 0, 0.0764], ["C", "2a", 0.0259, 0.8847, 0.8559], ["C", "2a", 0.0798, 0.1305, 0.3492], ["C", "2a", 0.0942, 0.6729, 0.8856], ["C", "2a", 0.1315, 0.163, 0.4327], ["C", "2a", 0.1253, 0.9272, 0.303], ["C", "2a", 0.1408, 0.421, 0.1368], ["C", "2a", 0.1728, 0.0373, 0.0692], ["C", "2a", 0.2298, 0.2305, 0.6095], ["C", "2a", 0.2307, 0.9937, 0.4731], ["C", "2a", 0.2236, 0.7581, 0.3418], ["C", "2a", 0.2417, 0.2477, 0.0996], ["C", "2a", 0.2703, 0.2678, 0.6944], ["C", "2a", 0.2819, 0.0272, 0.5632], ["C", "2a", 0.2759, 0.7907, 0.4253], ["C", "2a", 0.3664, 0.099, 0.7342], ["C", "2a", 0.3786, 0.8575, 0.6054], ["C", "2a", 0.4225, 0.2904, 0.092], ["C", "2a", 0.4187, 0.8952, 0.6903], ["C", "2a", 0.4258, 0.092, 0.8232], ["C", "2a", 0.4836, 0.2454, 0.2499], ["H", "2a", 0.0032, 0.2649, 0.3201], ["H", "2a", 0.0474, 0.336, 0.9475], ["H", "2a", 0.1023, 1.0232, 0.8279], ["H", "2a", 0.0923, 0.3234, 0.466], ["H", "2a", 0.0848, 0.9032, 0.2378], ["H", "2a", 0.1532, 0.3621, 0.5795], ["H", "2a", 0.194, 0.5868, 0.1592], ["H", "2a", 0.2242, 0.6412, 0.8801], ["H", "2a", 0.2252, 0.4233, 0.729], ["H", "2a", 0.2505, 0.902, 0.0396], ["H", "2a", 0.2596, 0.598, 0.307], ["H", "2a", 0.3527, 0.6543, 0.4529], ["H", "2a", 0.3578, 0.2208, 0.2729], ["H", "2a", 0.4214, 0.6974, 0.5728], ["H", "2a", 0.4503, 0.4215, 0.0418], ["H", "2a", 0.4842, 0.1229, 0.0751], ["H", "2a", 0.4657, 0.5667, 0.761], ["O", "2a", 0.404, 0.2406, 0.8806], ["N", "2a", 0.4894, 0.3828, 0.1706]], "relaxed_in": "r²SCAN+rVV10", "starting_structure": "a measured one from the Crystallography Open Database"}, "ground_state": {"method": "r²SCAN+rVV10", "program": "our DFT code", "energy_above_hull_meV_per_atom": 156, "magnetic_order": "none"}, "notes_on_the_results": {"notes": ["The remaining notes are on the crystal's structure and ground state.", "Its volume ends 7% smaller than in the measured structure from which it began. The calculation leaves out thermal and zero-point expansion."]}, "run_times": {"this_property": ["Our DFT code, r²SCAN+rVV10 single point with Bader charges (80 atoms, 60 k-points): 77 s on 16 vCPUs (Intel Xeon)."]}}